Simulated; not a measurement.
{"series": "Loss of SiCl3 from M(SiCl3)Cl2 as a radical, in the gas", "what_changes": "the central atom, M", "about": "These values are gathered from the members' own records, and the series may have further members that aren't given here. A pair of members is compared in the methods that have both. The methods disagree on it if two put it in opposite orders, each by more than any stated margin, and it's otherwise too close to tell if one is within that margin. Signs are counted likewise. A percentage is null where the mean size is within the margin. Agreement between methods doesn't show that they're right.", "quantities": [{"quantity": "the reaction's enthalpy at 298 K, in kJ/mol", "methods_and_checks": ["Single points, in Gaussian bases, on PBE0-D3(BJ) structures, with shared vibrational and spin–orbit terms. CCSD(T) is in a triple-zeta basis, with MP2's correction to quadruple zeta. A member may never have been made. The check that follows covers only the members that are marked as within it. On 36 measured main-group bond enthalpies (nearly all to H, halogens or alkyls, and none of them to Ga or In), ωB97M-V is off by a mean of 10 kJ/mol (3.1%), and passes the marks that were set beforehand."], "members": [{"member": "B(SiCl3)Cl2", "ωB97M-V": 370.8, "PBE0-D3(BJ)": 348.2, "r²SCAN-D4": 329.2, "ωB97M(2)": 367.8, "CCSD(T)": 363.6}, {"member": "Al(SiCl3)Cl2", "ωB97M-V": 295.8, "PBE0-D3(BJ)": 278.5, "r²SCAN-D4": 264.0, "ωB97M(2)": 291.2, "CCSD(T)": 293.9}, {"member": "Ga(SiCl3)Cl2", "ωB97M-V": 276.9, "PBE0-D3(BJ)": 265.7, "r²SCAN-D4": 254.4, "ωB97M(2)": 281.8, "CCSD(T)": 283.5}, {"member": "In(SiCl3)Cl2", "ωB97M-V": 248.6, "PBE0-D3(BJ)": 233.6, "r²SCAN-D4": 220.0, "ωB97M(2)": 249.4, "CCSD(T)": 246.0}], "agreement": {"margin": 4.0, "all methods": {"on_each_member's_sign": {"agree": 4, "disagree": 0}, "on_each_pair's_order": {"agree": 6, "disagree": 0}}, "PBE0-D3(BJ) against ωB97M-V": {"on_each_member's_sign": {"agree": 4, "disagree": 0}, "on_each_pair's_order": {"agree": 6, "disagree": 0}, "mean_difference": -16.5, "mean_absolute_difference_as_percent_of_the_mean_size": 5.5, "mean_absolute_difference_in_changes_between_members_as_percent_of_their_mean_size": 9.5}, "r²SCAN-D4 against ωB97M-V": {"on_each_member's_sign": {"agree": 4, "disagree": 0}, "on_each_pair's_order": {"agree": 6, "disagree": 0}, "mean_difference": -31.1, "mean_absolute_difference_as_percent_of_the_mean_size": 10.4, "mean_absolute_difference_in_changes_between_members_as_percent_of_their_mean_size": 15.7}, "ωB97M(2) against ωB97M-V": {"on_each_member's_sign": {"agree": 4, "disagree": 0}, "on_each_pair's_order": {"agree": 6, "disagree": 0}, "mean_difference": -0.475, "mean_absolute_difference_as_percent_of_the_mean_size": 1.1, "mean_absolute_difference_in_changes_between_members_as_percent_of_their_mean_size": 8.4}, "CCSD(T) against ωB97M-V": {"on_each_member's_sign": {"agree": 4, "disagree": 0}, "on_each_pair's_order": {"agree": 6, "disagree": 0}, "mean_difference": -1.27, "mean_absolute_difference_as_percent_of_the_mean_size": 1.5, "mean_absolute_difference_in_changes_between_members_as_percent_of_their_mean_size": 10.9}}}, {"quantity": "the length of the bond that breaks, in Å", "methods_and_checks": ["Relaxed in PBE0-D3(BJ), in the DFT code. On 33 measured gas-phase bond lengths, PBE0-D3(BJ) is off by a mean of 0.009 Å (0.5%), and passes the marks that were set beforehand."], "members": [{"member": "B(SiCl3)Cl2", "PBE0-D3(BJ)": 2.015}, {"member": "Al(SiCl3)Cl2", "PBE0-D3(BJ)": 2.432}, {"member": "Ga(SiCl3)Cl2", "PBE0-D3(BJ)": 2.385}, {"member": "In(SiCl3)Cl2", "PBE0-D3(BJ)": 2.562}]}]}